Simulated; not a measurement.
{"formula": "Sr2Pd3Ga4Si", "space_group": "P-4m2", "property": "orbital make-up of the electronic states", "method": {"name": "r²SCAN, with Löwdin's projections of the states", "program": "our DFT code", "known_error": "In our tests on 61 crystals, our DFT code and VASP agreed within 0.05 eV on a centre and 1 point on a share nine times in ten, but another choice of orbitals often changes a share by 10 to 60% of itself, and typically moves a centre by 0.1 eV, or by 0.3 for an early metal's d and 0.7 for a metal's p."}, "notes": ["Our DFT code projects the states on free atoms' orbitals, made orthogonal by Löwdin's method, and our own script averages over energy, so counts and shares are approximate.", "A shell's centre is the mean energy of the middle 80% of its filled states, over all its element's atoms, and its marks are the means around their 10% and 90% points. Its count includes its share of the bonds, so a formally empty shell has one too.", "Energies are from the Fermi level, and states are counted down to −12 eV, or −17 for Ga 4s, Ga 4p and Si 3p. A shell may have gaps between its marks, so its centre is a mean and needn't be a level. Weight in a distant band can pull a mark far out, and the centre too.", "Densities of states are of both spins, and are converged to about 5%, except beside narrow peaks and in dips. Those at the Fermi level are averaged over about 0.1 eV, so beside a steep edge they take in its tail.", "The rest of the states lies in shells that aren't named, such as most elements' outer s, or in no orbital, as between the atoms. Most metals' empty p shells aren't projected on, so their neighbours' counts and shares take in part of that weight.", "The empty d shell of Sr is projected on for the shares, and not for the counts.", "The d shell of Sr is wide enough to take in part of the neighbours' states, so its weight at the Fermi level can be too high."], "structure": {"cell": {"a": 4.304, "c": 10.695}, "sites": [["Sr", "2g", 0, 0.5, 0.2493], ["Pd", "1a", 0, 0, 0], ["Pd", "2g", 0, 0.5, 0.6279], ["Ga", "1c", 0.5, 0.5, 0.5], ["Ga", "1d", 0, 0, 0.5], ["Ga", "2g", 0, 0.5, 0.8672], ["Si", "1b", 0.5, 0.5, 0]], "relaxed_in": "r²SCAN", "starting_structure": "a calculated one from the Alexandria database"}, "values": {"filled_shells": {"Pd 4d": {"electrons_per_atom": 9.4, "centre_eV": -3.39, "lower_mark_eV": -4.7, "upper_mark_eV": -2.1}, "Ga 4s": {"electrons_per_atom": 1.3, "centre_eV": -6.41, "lower_mark_eV": -9.1, "upper_mark_eV": -1.5}, "Ga 4p": {"electrons_per_atom": 2.3, "centre_eV": -2.92, "lower_mark_eV": -6.8, "upper_mark_eV": -0.4}, "Si 3p": {"electrons_per_atom": 2.9, "centre_eV": -3.53, "lower_mark_eV": -7.4, "upper_mark_eV": -0.9}}, "states_at_the_fermi_level_per_eV_per_atom": 0.46, "mean_states_per_eV_per_atom_in_ranges_from_the_fermi_level": {"−1.5 to 0 eV": 0.41, "−0.3 to 0 eV": 0.47, "0 to 0.3 eV": 0.45, "0 to 1.5 eV": 0.38}, "shares_at_the_fermi_level_percent": {"Ga 4p": 46, "Sr 4d": 20, "Pd 4d": 16, "Ga 4s": 5, "Si 3p": 5, "the rest": 8}, "states_at_the_fermi_level_per_eV_per_atom_of_its_element": {"Sr 4d": 0.47, "Pd 4d": 0.24, "Ga 4s": 0.062, "Ga 4p": 0.53, "Si 3p": 0.22}}, "ground_state": {"method": "r²SCAN", "program": "our DFT code", "energy_above_hull_meV_per_atom": 69, "magnetic_order": "none"}, "notes_on_the_results": {"notes": ["Within 1.5 eV of the Fermi level the density of states, per eV and atom and averaged over about 0.1 eV, is highest (0.50) at −1.30 eV. Within 1.5 eV of the Fermi level it is lowest (0.30) at the upper end of that range."]}, "run_times": {"this_property": ["Our DFT code, r²SCAN single point with density of states, 2 runs (10 atoms, 256 k-points, 1,350-point k-mesh for the density of states): 20 to 50 s each on 16 vCPUs.", "Of these, the runs added for the analysis of the shells (methods run: r²SCAN) used 5.3 vCPU-minutes.", "Of these, the runs added for the analysis of the Fermi level (methods run: r²SCAN) used 13 vCPU-minutes.", "A calculation may also rest on runs that weren't added for it."]}}